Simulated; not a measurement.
{"material": "Zn(0001) on Si₂N₂O(010) (sinoite structure)", "family": "metal films on covalent crystals", "design": {"metal": "Zn(0001)", "substrate": "Si2N2O(010)"}, "interface": "Zn(0001) on Si₂N₂O(010) (sinoite structure)", "metal_structure": "hcp", "model": "A clean film on a clean face, at 0 K. It is strained to a common cell with at least six of its atoms to a layer, and never to a smaller one or a multiple of that, even where the two lattices match, so it usually meets the face at many different sites. The work of adhesion is the work to part them, or twice the metal's surface energy if that is less. The contact angle follows from it by the Young–Dupré equation.", "method": "r²SCAN+rVV10 with PAW at 450 eV, in the DFT code. The learned potential PET-MAD searched for the face's reconstruction and the film's placing, and DFT relaxed the lowest that it found, with the ceramic's lower half held and the film's outer layers rigid. There is no dipole correction. Each material's crystal and surface energy, and an insulator's band edges, were calculated once beforehand, and aren't among this design's timed runs.", "check_against_measurements": {"summary": "This method failed its check. The work of adhesion was compared with published wetting, mostly read at second hand. Nearly all is of liquid drops, whose works were divided by 0.78, the median ratio of the liquids' measured tensions to the calculated surface energies. On 27 pairs, changes were 0.65 J/m² off, where 0.45 was allowed and predicting none gives 0.61, and the values were 0.7 J/m² too high on average, perhaps because the measured faces were oxidised. Changes of metal on one crystal were 0.44 off, against 0.70, and changes of crystal 0.92, against 0.36. The angle was not scored, and the height and the barrier are unchecked. Only six of the listed crystals were compared, and no film of Sb, Bi or a compound.", "properties": {}}, "work_of_adhesion_J_per_m2": 1.06, "work_to_part_J_per_m2": 1.06, "work_to_part_before_sides_relax_J_per_m2": 2.59, "work_to_part_by_PET_MAD_J_per_m2": 0.93, "given_back_as_sides_relax_J_per_m2": {"film": 0.67, "ceramic": 0.86}, "contact_angle_degrees": 33, "metal_surface_energy_J_per_m2": 0.58, "ceramic_surface_energy_mean_of_both_faces_J_per_m2": 2.42, "first_layer_above_highest_ceramic_atom_angstrom": 2.12, "first_layer_to_nearest_ceramic_atom": {"Zn–N": {"least_angstrom": 1.93, "mean_angstrom": 2.94, "film_atoms": 15, "film_atoms_near_the_least": 5, "near_means_within_angstrom": 0.35}, "Zn–Si": {"least_angstrom": 2.43, "mean_angstrom": 3.12, "film_atoms": 15, "film_atoms_near_the_least": 6, "near_means_within_angstrom": 0.35}, "Zn–O": {"least_angstrom": 2.79, "mean_angstrom": 3.49, "film_atoms": 15, "film_atoms_near_the_least": 2, "near_means_within_angstrom": 0.35}}, "in_the_top_angstrom_of_a_cell_of_the_bare_face": "2 N, 2 O and 2 Si", "area_angstrom2": 85.9, "film_principal_strains": [0.0312, -0.0639], "angle_as_laid_between_film_shortest_in_plane_bond_and_face_shortest_repeat_degrees": 12.9, "k_mesh": [3, 3, 1], "electron_barrier_with_HSE06_edges_eV": 4.07, "ceramic_HSE06_gap_on_its_mesh_eV": 6.68, "barrier_range_over_the_middle_atoms_eV": 0.28, "barrier_definition": "The bulk's HSE06 conduction edge, lined up on the electrostatic potential at the slab's middle atoms, less the slab's r²SCAN+rVV10 Fermi level. The range is the span of those atoms' line-ups. That span is between single sites of a thin, relaxed slab, and isn't the mean's error. In 173 test designs the innermost atoms alone moved the mean by at most about 0.25 eV.", "bulk_HSE06_and_r2SCAN_edges_seconds_on_16_CPUs": 11, "crystals": ["Si₂N₂O is indexed in Cmc21, with a = 8.867 Å, b = 5.481 Å, c = 4.845 Å, as DFT relaxed it. It started from the Crystallography Open Database's entry 2000185, which PET-MAD relaxed first."], "structure_relaxed_by_PET_MAD": {"cell_angstrom": [[-8.867, 0.0, 0.0], [0.0, -9.69, 0.0], [0.0, 0.0, 27.736]], "elements": ["N", "N", "N", "N", "Si", "Si", "Si", "Si", "O", "O", "O", "O", "Si", "Si", "Si", "Si", "N", "N", "N", "N", "N", "N", "N", "N", "Si", "Si", "Si", "Si", "O", "O", "O", "O", "Si", "Si", "Si", "Si", "N", "N", "N", "N", "N", "N", "N", "N", "Si", "Si", "Si", "Si", "O", "O", "O", "O", "Si", "Si", "Si", "Si", "N", "N", "N", "N", "Zn", "Zn", "Zn", "Zn", "Zn", "Zn", "Zn", "Zn", "Zn", "Zn", "Zn", "Zn", "Zn", "Zn", "Zn", "Zn", "Zn", "Zn", "Zn", "Zn", "Zn", "Zn", "Zn", "Zn", "Zn", "Zn", "Zn", "Zn", "Zn", "Zn", "Zn", "Zn", "Zn", "Zn", "Zn", "Zn", "Zn", "Zn", "Zn", "Zn", "Zn", "Zn", "Zn", "Zn", "Zn", "Zn", "Zn", "Zn", "Zn", "Zn", "Zn", "Zn", "Zn", "Zn", "Zn", "Zn", "Zn", "Zn", "Zn", "Zn"], "positions_angstrom": [[-6.323, -0.723, 5.5], [-6.323, -5.568, 5.5], [-2.544, -0.723, 5.5], [-2.544, -5.568, 5.5], [-5.902, -2.215, 5.893], [-5.902, -7.06, 5.893], [-2.966, -2.215, 5.892], [-2.966, -7.06, 5.892], [-4.434, -2.824, 5.568], [-4.434, -7.669, 5.568], [-0.0, -0.122, 6.425], [-0.0, -4.967, 6.425], [-7.265, -4.863, 6.689], [-7.265, -0.018, 6.689], [-1.602, -4.863, 6.689], [-1.602, -0.018, 6.689], [-6.849, -3.183, 6.904], [-6.849, -8.028, 6.904], [-2.018, -3.183, 6.904], [-2.018, -8.028, 6.904], [-1.917, -0.745, 8.267], [-1.917, -5.59, 8.267], [-6.95, -0.745, 8.267], [-6.95, -5.59, 8.267], [-1.562, -2.421, 8.415], [-1.562, -7.266, 8.415], [-7.304, -2.42, 8.415], [-7.304, -7.265, 8.415], [0.0, -2.687, 8.77], [0.0, -7.532, 8.77], [-4.437, -0.24, 9.161], [-4.429, -5.132, 9.187], [-2.855, -4.851, 9.511], [-2.861, -9.683, 9.5], [-6.006, -4.858, 9.503], [-6.014, -9.7, 9.518], [-2.517, -3.171, 9.626], [-2.506, -8.005, 9.644], [-6.336, -3.176, 9.61], [-6.389, -8.028, 9.662], [-6.339, -0.763, 11.046], [-6.394, -5.626, 11.015], [-2.497, -0.741, 11.024], [-2.479, -5.582, 11.049], [-6.013, -2.447, 11.148], [-6.022, -7.288, 11.18], [-2.864, -2.427, 11.148], [-2.851, -7.259, 11.171], [-4.434, -2.673, 11.476], [-4.433, -7.496, 11.482], [0.038, -0.213, 11.88], [0.005, -5.151, 12.008], [-7.278, -4.818, 12.258], [-7.261, -9.734, 12.319], [-1.552, -4.757, 12.266], [-1.526, -9.653, 12.223], [-6.98, -3.17, 12.306], [-6.786, -8.086, 12.512], [-1.934, -3.116, 12.38], [-1.974, -8.022, 12.418], [-4.645, -10.912, 15.012], [-6.604, -12.595, 14.179], [-6.153, -15.288, 14.374], [-5.335, -17.96, 14.03], [-8.912, -12.343, 15.423], [-8.594, -15.009, 15.012], [-7.93, -17.334, 14.231], [-7.134, -10.251, 14.778], [-11.051, -11.701, 14.002], [-11.025, -14.313, 14.746], [-10.358, -16.634, 14.038], [-9.577, -9.85, 14.931], [-13.39, -13.527, 15.236], [-12.766, -16.201, 15.278], [-11.898, -18.755, 14.334], [-5.79, -9.599, 17.037], [-7.499, -11.491, 17.538], [-6.944, -13.923, 16.698], [-6.383, -16.782, 16.515], [-9.914, -10.811, 17.569], [-9.364, -13.557, 17.634], [-8.672, -16.141, 17.584], [-8.193, -18.604, 17.072], [-12.273, -10.159, 17.473], [-11.491, -12.511, 16.543], [-11.126, -15.434, 17.379], [-10.643, -17.854, 16.563], [-5.062, -12.206, 17.556], [-4.738, -14.822, 17.598], [-12.961, -17.373, 17.644], [-4.85, -10.737, 19.866], [-6.624, -12.675, 19.866], [-6.032, -15.259, 19.866], [-5.441, -17.842, 19.866], [-8.988, -12.029, 19.866], [-8.397, -14.613, 19.866], [-7.806, -17.196, 19.866], [-7.215, -10.091, 19.866], [-11.352, -11.383, 19.866], [-10.761, -13.967, 19.866], [-10.17, -16.55, 19.866], [-9.579, -9.445, 19.866], [-13.126, -13.321, 19.866], [-12.535, -15.904, 19.866], [-11.944, -18.488, 19.866], [-5.835, -9.66, 22.236], [-7.609, -11.598, 22.236], [-7.018, -14.182, 22.236], [-6.426, -16.766, 22.236], [-9.973, -10.952, 22.236], [-9.382, -13.536, 22.236], [-8.791, -16.12, 22.236], [-8.2, -18.704, 22.236], [-12.338, -10.306, 22.236], [-11.746, -12.89, 22.236], [-11.155, -15.474, 22.236], [-10.564, -18.058, 22.236], [-5.244, -12.244, 22.236], [-4.653, -14.828, 22.236], [-12.929, -17.412, 22.236]]}, "structure_relaxed_by_DFT": {"cell_angstrom": [[-8.867, 0.0, 0.0], [0.0, -9.69, 0.0], [0.0, 0.0, 27.736]], "elements": ["N", "N", "N", "N", "Si", "Si", "Si", "Si", "O", "O", "O", "O", "Si", "Si", "Si", "Si", "N", "N", "N", "N", "N", "N", "N", "N", "Si", "Si", "Si", "Si", "O", "O", "O", "O", "Si", "Si", "Si", "Si", "N", "N", "N", "N", "N", "N", "N", "N", "Si", "Si", "Si", "Si", "O", "O", "O", "O", "Si", "Si", "Si", "Si", "N", "N", "N", "N", "Zn", "Zn", "Zn", "Zn", "Zn", "Zn", "Zn", "Zn", "Zn", "Zn", "Zn", "Zn", "Zn", "Zn", "Zn", "Zn", "Zn", "Zn", "Zn", "Zn", "Zn", "Zn", "Zn", "Zn", "Zn", "Zn", "Zn", "Zn", "Zn", "Zn", "Zn", "Zn", "Zn", "Zn", "Zn", "Zn", "Zn", "Zn", "Zn", "Zn", "Zn", "Zn", "Zn", "Zn", "Zn", "Zn", "Zn", "Zn", "Zn", "Zn", "Zn", "Zn", "Zn", "Zn", "Zn", "Zn", "Zn", "Zn", "Zn", "Zn"], "positions_angstrom": [[-6.323, -0.723, 5.5], [-6.323, -5.568, 5.5], [-2.544, -0.723, 5.5], [-2.544, -5.568, 5.5], [-5.902, -2.215, 5.893], [-5.902, -7.06, 5.893], [-2.966, -2.215, 5.892], [-2.966, -7.06, 5.892], [-4.434, -2.824, 5.568], [-4.434, -7.669, 5.568], [-0.0, -0.122, 6.425], [-0.0, -4.967, 6.425], [-7.265, -4.863, 6.689], [-7.265, -0.018, 6.689], [-1.602, -4.863, 6.689], [-1.602, -0.018, 6.689], [-6.849, -3.183, 6.904], [-6.849, -8.028, 6.904], [-2.018, -3.183, 6.904], [-2.018, -8.028, 6.904], [-1.917, -0.745, 8.267], [-1.917, -5.59, 8.267], [-6.95, -0.745, 8.267], [-6.95, -5.59, 8.267], [-1.562, -2.421, 8.415], [-1.562, -7.266, 8.415], [-7.304, -2.42, 8.415], [-7.304, -7.265, 8.415], [0.0, -2.687, 8.77], [0.0, -7.532, 8.77], [-4.44, -0.251, 9.141], [-4.43, -5.142, 9.17], [-2.862, -4.852, 9.5], [-2.87, -9.685, 9.488], [-6.006, -4.858, 9.497], [-6.014, -9.706, 9.517], [-2.528, -3.171, 9.616], [-2.507, -8.008, 9.644], [-6.338, -3.177, 9.613], [-6.382, -8.031, 9.657], [-6.328, -0.77, 11.046], [-6.388, -5.626, 11.0], [-2.513, -0.744, 11.012], [-2.477, -5.585, 11.038], [-6.015, -2.455, 11.154], [-6.016, -7.285, 11.17], [-2.878, -2.428, 11.136], [-2.852, -7.262, 11.169], [-4.436, -2.7, 11.483], [-4.428, -7.501, 11.49], [0.043, -0.162, 11.805], [0.023, -5.152, 11.999], [-7.249, -4.841, 12.287], [-7.267, -9.735, 12.319], [-1.533, -4.754, 12.237], [-1.517, -9.659, 12.196], [-6.966, -3.177, 12.336], [-6.768, -8.085, 12.507], [-1.919, -3.112, 12.357], [-1.988, -8.035, 12.431], [-4.602, -10.895, 14.971], [-6.506, -12.474, 14.163], [-6.17, -15.251, 14.336], [-5.329, -17.913, 14.025], [-8.87, -12.353, 15.353], [-8.623, -15.068, 15.205], [-7.886, -17.291, 14.217], [-7.104, -10.174, 14.799], [-10.821, -11.59, 13.914], [-11.013, -14.27, 14.667], [-10.289, -16.6, 13.969], [-9.492, -9.722, 15.017], [-13.38, -13.544, 15.238], [-12.768, -16.16, 15.2], [-11.897, -18.695, 14.316], [-5.77, -9.597, 17.052], [-7.477, -11.492, 17.434], [-6.873, -13.83, 16.569], [-6.37, -16.832, 16.429], [-9.898, -10.844, 17.514], [-9.326, -13.539, 17.58], [-8.644, -16.112, 17.558], [-8.202, -18.594, 17.267], [-12.234, -10.13, 17.386], [-11.458, -12.452, 16.403], [-11.11, -15.353, 17.322], [-10.628, -17.758, 16.52], [-5.004, -12.168, 17.508], [-4.743, -14.806, 17.564], [-12.955, -17.354, 17.554], [-4.861, -10.739, 19.789], [-6.634, -12.677, 19.789], [-6.043, -15.261, 19.789], [-5.452, -17.845, 19.789], [-8.999, -12.031, 19.789], [-8.408, -14.615, 19.789], [-7.816, -17.199, 19.789], [-7.225, -10.093, 19.789], [-11.363, -11.385, 19.789], [-10.772, -13.969, 19.789], [-10.181, -16.553, 19.789], [-9.59, -9.447, 19.789], [-13.136, -13.323, 19.789], [-12.545, -15.907, 19.789], [-11.954, -18.491, 19.789], [-5.846, -9.662, 22.159], [-7.619, -11.6, 22.159], [-7.028, -14.184, 22.159], [-6.437, -16.768, 22.159], [-9.984, -10.954, 22.159], [-9.393, -13.538, 22.159], [-8.802, -16.122, 22.159], [-8.21, -18.706, 22.159], [-12.348, -10.308, 22.159], [-11.757, -12.892, 22.159], [-11.166, -15.476, 22.159], [-10.575, -18.06, 22.159], [-5.255, -12.246, 22.159], [-4.664, -14.83, 22.159], [-12.939, -17.414, 22.159]]}, "run_times": ["search of a film's placings with PET-MAD (120 atoms): 126 s on 16 vCPUs (AMD EPYC).", "r²SCAN+rVV10 relaxation of a slab, 5 runs (60 to 120 atoms): 50 to 1,189 s each on 16 vCPUs (AMD EPYC, Intel Xeon).", "r²SCAN+rVV10 levels of a slab (120 atoms): 93 s on 16 vCPUs (Intel Xeon)."]}